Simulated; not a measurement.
{"formula": "Y7InSe5", "space_group": "Cmcm", "property": "plasma frequency and Fermi velocity", "method": {"name": "r²SCAN+rVV10", "program": "The DFT code and BoltzTraP2 26.3.1", "known_error": "In our tests on 28 metals, its plasma frequencies missed the measured ones by 13% in the median and were mostly too high, most of all in the magnets Fe and FeSn, at 1.7 and 2.6 times the measured."}, "notes": ["BoltzTraP2 interpolated the bands from 1104 irreducible k-points. The sums over the Fermi surface are at 300 K, without spin–orbit coupling. The plasma frequency is Drude's, unscreened. All electrons are taken to have one mean free path λ, which isn't calculated. Correlations that make electrons heavier are left out."], "values": {"plasma_frequency_eV": 2.35, "rms_fermi_velocity_1e5_m_per_s": 3.13, "resistivity_times_mean_free_path_1e-16_ohm_m2": 30.3, "lowest_plasma_frequency_eV": 1.75, "highest_plasma_frequency_eV": 2.7, "resistivity_times_mean_free_path_along_best_axis_1e-16_ohm_m2": 23.3, "resistivity_times_mean_free_path_along_worst_axis_1e-16_ohm_m2": 48.9}, "structure": {"cell": {"a": 4.037, "b": 13.481, "c": 24.135}, "sites": [["Y", "4c", 0, 0.4805, 0.25], ["Y", "8f", 0, 0.0979, 0.6166], ["Y", "8f", 0, 0.1804, 0.1764], ["Y", "8f", 0, 0.3609, 0.5358], ["In", "4c", 0, 0.8059, 0.25], ["Se", "4a", 0, 0, 0], ["Se", "8f", 0, 0.2746, 0.0714], ["Se", "8f", 0, 0.4542, 0.6394]], "relaxed_in": "r²SCAN+rVV10", "starting_structure": "a calculated one from the Alexandria database"}, "ground_state": {"method": "r²SCAN+rVV10", "program": "dft", "energy_above_hull_meV_per_atom": 0, "magnetic_order": "none"}, "notes_on_the_results": {"notes": ["The plasma frequency is 2.70 eV along a, 2.49 along b and 1.75 along c, with a root mean square of 2.35. On their own k-mesh, these sums have 0.54 states per eV and atom at the Fermi level.", "The resistivity times λ is 23.3 × 10⁻¹⁶ Ω m² along a, 28.2 along b and 48.9 along c, with a harmonic mean of 30.3."]}, "run_times": {"this_property": ["r²SCAN+rVV10 single point with band energies, 11 runs (26 atoms, 80 k-points): from 53 s (bands at 90 k-points) to 3.2 min (bands at 320 k-points) on 16 vCPUs (Intel Xeon), summing to 24 min.", "BoltzTraP2, band interpolation and Boltzmann transport, 5 runs (26 atoms, 12 bands): from 2 s (90 irreducible k-points) to 7 s (1,104 irreducible k-points) on 4 vCPUs (Intel Xeon), summing to 19 s.", "Together these used 6.5 vCPU-hours."]}}